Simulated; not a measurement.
{"formula": "CaPS4", "space_group": "P-1", "property": "infrared spectrum", "method": {"name": "r²SCAN+rVV10, from the harmonic vibrations at Γ and the Born charges, with the response to a field in r²SCAN", "program": "dft", "known_error": "In our tests of r²SCAN on 200 measured infrared and Raman lines of 41 crystals, half of the frequencies were within 1.6% and nine in ten within 7%, soft ones worst, but no intensity was compared with a measurement."}, "notes": ["By symmetry, the optical modes are 18Ag, seen in Raman spectra alone; and 15Au, seen in infrared spectra alone.", "Only a few kinds of bond are examined in naming a mode's motion, so it may also stretch others.", "The lines are at their harmonic, transverse frequencies. Stability away from Γ wasn't calculated. Intensities are areas, averaged over directions and for a mole of the formula as it's written. A relative one has the largest as 100, and is null where symmetry forbids the line. Only the main shares of the kinetic energy are given.", "The remaining notes are on the crystal's structure and ground state.", "The gap in r²SCAN+rVV10 is typically 20 to 30% too narrow, by our tests."], "caution": "The crystal's structure or ground state is in some doubt; see the notes after the results.", "values": {"infrared_active_lines": 15, "strongest_line_cm-1": 626, "its_intensity_km_per_mol": 405, "total_intensity_km_per_mol": 1813, "highest_polar_longitudinal_frequency_cm-1": 651, "lines": [{"frequency_cm-1": 66, "symmetry": "Ag", "relative_intensity": null, "raman_active": true, "kinetic_energy": "Ca 47%, S 45%"}, {"frequency_cm-1": 69, "symmetry": "Au", "relative_intensity": 3, "raman_active": false, "kinetic_energy": "S 70%, Ca 28%", "motion": "bends P₂S₈ groups"}, {"frequency_cm-1": 95, "symmetry": "Ag", "relative_intensity": null, "raman_active": true, "kinetic_energy": "S 65%, Ca 23%", "motion": "turns P₂S₈ groups"}, {"frequency_cm-1": 105, "symmetry": "Ag", "relative_intensity": null, "raman_active": true, "kinetic_energy": "S 66%, Ca 29%", "motion": "bends P₂S₈ groups"}, {"frequency_cm-1": 106, "symmetry": "Ag", "relative_intensity": null, "raman_active": true, "kinetic_energy": "S 69%, P 26%", "motion": "turns P₂S₈ groups"}, {"frequency_cm-1": 112, "symmetry": "Au", "relative_intensity": 2, "raman_active": false, "kinetic_energy": "S 92%", "motion": "bends P₂S₈ groups"}, {"frequency_cm-1": 138, "symmetry": "Ag", "relative_intensity": null, "raman_active": true, "kinetic_energy": "S 69%, Ca 22%", "motion": "bends P₂S₈ groups"}, {"frequency_cm-1": 146, "symmetry": "Au", "relative_intensity": 3, "raman_active": false, "kinetic_energy": "S 89%", "motion": "bends P₂S₈ groups"}, {"frequency_cm-1": 152, "symmetry": "Ag", "relative_intensity": null, "raman_active": true, "kinetic_energy": "S 90%"}, {"frequency_cm-1": 169, "symmetry": "Ag", "relative_intensity": null, "raman_active": true, "kinetic_energy": "S 66%, Ca 29%"}, {"frequency_cm-1": 170, "symmetry": "Au", "relative_intensity": 11, "raman_active": false, "kinetic_energy": "S 53%, Ca 39%"}, {"frequency_cm-1": 179, "symmetry": "Au", "relative_intensity": 4, "raman_active": false, "kinetic_energy": "S 73%, Ca 22%", "motion": "bends P₂S₈ groups"}, {"frequency_cm-1": 203, "symmetry": "Ag", "relative_intensity": null, "raman_active": true, "kinetic_energy": "S 50%, Ca 44%"}, {"frequency_cm-1": 203, "symmetry": "Au", "relative_intensity": 31, "raman_active": false, "kinetic_energy": "Ca 49%, S 46%"}, {"frequency_cm-1": 211, "symmetry": "Au", "relative_intensity": 36, "raman_active": false, "kinetic_energy": "Ca 49%, S 44%"}, {"frequency_cm-1": 218, "symmetry": "Au", "relative_intensity": 18, "raman_active": false, "kinetic_energy": "S 87%", "motion": "bends P₂S₈ groups"}, {"frequency_cm-1": 225, "symmetry": "Ag", "relative_intensity": null, "raman_active": true, "kinetic_energy": "S 57%, Ca 41%"}, {"frequency_cm-1": 244, "symmetry": "Ag", "relative_intensity": null, "raman_active": true, "kinetic_energy": "S 63%, Ca 36%", "motion": "bends P₂S₈ groups"}, {"frequency_cm-1": 259, "symmetry": "Au", "relative_intensity": 6, "raman_active": false, "kinetic_energy": "S 86%", "motion": "bends P₂S₈ groups"}, {"frequency_cm-1": 267, "symmetry": "Ag", "relative_intensity": null, "raman_active": true, "kinetic_energy": "S 86%", "motion": "bends P₂S₈ groups"}, {"frequency_cm-1": 273, "symmetry": "Ag", "relative_intensity": null, "raman_active": true, "kinetic_energy": "S 84%", "motion": "bends P₂S₈ groups"}, {"frequency_cm-1": 277, "symmetry": "Au", "relative_intensity": 24, "raman_active": false, "kinetic_energy": "S 80%", "motion": "bends P₂S₈ groups"}, {"frequency_cm-1": 285, "symmetry": "Au", "relative_intensity": 31, "raman_active": false, "kinetic_energy": "S 82%", "motion": "bends P₂S₈ groups"}, {"frequency_cm-1": 306, "symmetry": "Ag", "relative_intensity": null, "raman_active": true, "kinetic_energy": "S 77%, P 19%", "motion": "bends P₂S₈ groups"}, {"frequency_cm-1": 380, "symmetry": "Au", "relative_intensity": 39, "raman_active": false, "kinetic_energy": "S 65%, P 35%", "motion": "stretches P–S"}, {"frequency_cm-1": 395, "symmetry": "Ag", "relative_intensity": null, "raman_active": true, "kinetic_energy": "S 86%", "motion": "stretches P–S"}, {"frequency_cm-1": 457, "symmetry": "Au", "relative_intensity": 66, "raman_active": false, "kinetic_energy": "S 64%, P 36%", "motion": "stretches P–S symmetrically"}, {"frequency_cm-1": 463, "symmetry": "Ag", "relative_intensity": null, "raman_active": true, "kinetic_energy": "S 83%, P 17%"}, {"frequency_cm-1": 504, "symmetry": "Ag", "relative_intensity": null, "raman_active": true, "kinetic_energy": "S 71%, P 29%"}, {"frequency_cm-1": 573, "symmetry": "Au", "relative_intensity": 74, "raman_active": false, "kinetic_energy": "P 61%, S 39%", "motion": "stretches P–S antisymmetrically"}, {"frequency_cm-1": 575, "symmetry": "Ag", "relative_intensity": null, "raman_active": true, "kinetic_energy": "P 62%, S 37%", "motion": "stretches P–S antisymmetrically"}, {"frequency_cm-1": 621, "symmetry": "Ag", "relative_intensity": null, "raman_active": true, "kinetic_energy": "P 63%, S 37%", "motion": "stretches P–S antisymmetrically"}, {"frequency_cm-1": 626, "symmetry": "Au", "relative_intensity": 100, "raman_active": false, "kinetic_energy": "P 62%, S 37%", "motion": "stretches P–S antisymmetrically"}]}, "structure": {"cell": {"a": 6.355, "b": 6.76, "c": 7.559, "alpha": 95.67, "beta": 90.94, "gamma": 112.09}, "sites": [["Ca", "2i", 0.017, 0.2413, 0.3441], ["P", "2i", 0.1547, 0.824, 0.2344], ["S", "2i", 0.1424, 0.6367, 0.9807], ["S", "2i", 0.166, 0.2133, 0.7016], ["S", "2i", 0.2917, 0.6925, 0.4119], ["S", "2i", 0.3504, 0.1186, 0.1847]], "relaxed_in": "r²SCAN+rVV10", "starting_structure": "a calculated one from the Alexandria database"}, "ground_state": {"method": "r²SCAN+rVV10", "program": "dft", "energy_above_hull_meV_per_atom": 85, "magnetic_order": "none"}, "notes_on_the_results": {"notes": ["The Born charges, as means over directions and each element's atoms, are 2.27 for Ca, 2.66 for P and −1.23 for S. A line's dipole needn't follow from the mean Born charges, since their principal values run from 1.44 to 2.83 for Ca, from 2.01 to 3.06 for P and from −2.32 to −0.01 for S.", "The remaining notes are on the crystal's structure and ground state.", "The crystal's relaxation moved far from the starting structure."]}, "run_times": {"this_property": ["r²SCAN+rVV10 finite-difference Γ-point phonons with their ground state (12 atoms, 60 k-points): 2.8 min on 16 vCPUs (Intel Xeon).", "r²SCAN DFPT permittivity and Born charges with their ground state (12 atoms, 60 k-points, further k-points of its own for the field's response): 17 s on 16 vCPUs (AMD EPYC).", "Together these used 50 vCPU-minutes."]}}